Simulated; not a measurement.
{"material": "amorphous SiO₂/largely crystalline HfO₂ with an oxide layer of 50% Ge and 50% Lu, at 10.9×10¹⁴ cations/cm²", "family": "thinner and thicker dipole layers between amorphous silica and largely crystalline hafnia", "design": {"dopant": "Ge", "codopant": "Lu", "share": 50, "cations": 12}, "added_cations_1e14_per_cm2": {"Ge": 5.44, "Lu": 5.44}, "method": "Learned potentials made this structure. NEP89 quenched the two films, and PET-MAD relaxed them, and then, with every mass set to 25 u, melted the middle of the stack at 5000 K, held it at 3200 K for 4.5 ps, cooled it to 1400 K in 9 ps and then to 100 K, and relaxed it. r²SCAN at 500 eV (PAW, Γ point, dipole correction) then relaxed it for up to 12 steps, towards 0.12 eV/Å. Atoms tagged 0 stayed where the potentials put them, and those tagged 2 moved as one body. The undoped stacks' and crystalline oxides' values were calculated beforehand in the DFT code, with the same PAW files. A threshold shift is the vacuum step of a blank, which is the same stack with a layer of HfO₂, less this stack's. The blank's layer has as many cations as this one. What HSE06 adds to the blank is taken from a blank with eight. No cell was tested for whether bonds still join the silica to the hafnia.", "check_against_measurements": "At this dose the method failed its check. With La, Al and Y, mean shifts from the blank were 0.37 V off, where predicting no shift gives 0.29, though the three came out in the measured order. From the stack with no layer, which wasn't the check's zero, they were 0.20 V off. The measured values were interpolated or scaled from other doses, and the other elements and quantities are unchecked at this one. No measured shift was compared for Ge. No measured shift was compared for Lu.", "limits": "There is no silicon channel, gate metal or fixed charge, and the layer was put at the interface by hand. The potentials have no explicit long-range electrostatics. PET-MAD's energies favour large dipoles more than r²SCAN's do, so it probably exaggerates differences between layers. The slab's free faces can set its gap. The melt's height is fixed by an assumed volume for each oxide, which the added thickness mostly repeats.", "note": "This is one small glass. Its step scatters from glass to glass by 0.6 to 1.2 V, depending on the layer, so only the mean of many is a prediction. A state's shares are as the DFT code divides it among the atoms, and another division would give other shares.", "zero_of_the_shifts": "The blank only adds HfO₂ to HfO₂, which should shift nothing, yet its vacuum step lies 0.41 ± 0.05 V from that of the stack with no layer, for an unknown cause. So the zero of these shifts is unsure by about that much, and those from the blank were mostly more negative than the measured ones. This layer's mean shift is negative from the blank and positive from the stack with no layer, so the calculation doesn't show which way it moves a threshold.", "threshold_shift_of_all_cells_V": {"mean": -0.181, "standard_error": 0.082, "cells": 127, "mean_from_the_stack_with_no_layer": 0.219}, "r2SCAN": {"vacuum_step_hafnia_less_silica_eV": -1.955, "slab_gap_eV": 4.121, "highest_filled_state_shares": {"O": 0.91, "Si": 0.01, "Hf": 0.0, "Lu": 0.06, "Ge": 0.01}, "lowest_empty_state_shares": {"O": 0.4, "Si": 0.0, "Hf": 0.59, "Lu": 0.0, "Ge": 0.01}, "threshold_shift_V": -0.367, "largest_force_left_eV_per_angstrom": 0.115, "dopants": {"Ge": {"effective_coordination_number": 3.91, "oxygen_bond_angstrom": 1.763, "share_of_its_oxygens_on_Si": 0.14, "share_of_its_oxygens_on_Hf": 0.38}, "Lu": {"effective_coordination_number": 5.61, "oxygen_bond_angstrom": 2.244, "share_of_its_oxygens_on_Si": 0.32, "share_of_its_oxygens_on_Hf": 0.43}}, "Si_O_Si_bridges": 43, "oxygens_on_one_Si": 11, "O_O_bonds": 0}, "structure_from_the_learned_potentials": {"cell_angstrom": [10.5, 10.5, 30.0], "elements": "O O O O O Si Si O Si Si Si Si O O O O O O Si O O O Si O Si Si O Si Si O O O O O O Si O O O O Si O O O O Si Si Si O O O Si Si Si O O O O O O O Si O O O Si O O Si Si O O Hf Hf O Hf Hf O Hf O O O O O Hf O O O O Hf O O Hf Hf Hf Hf Hf O Hf O O Hf Hf O O O O O O O O Hf O O Hf O Hf O O O O O Hf O O Hf O O O O O Hf O O O O Hf O Hf O O O Hf O Lu O O O Ge Ge O Ge O O Lu Lu O O O Lu O Ge O O O O O Ge O Ge O O O Lu O O Lu", "tags": "111000101010110100111100010011000101110011101011010100111101110001110000212121122211121111122121111122212111222222222221211111122122211121121222111111111111111111111111111111111", "positions_angstrom": [[7.295, 0.817, 9.592], [1.278, 7.781, 9.674], [7.853, 6.888, 12.178], [3.056, 2.138, 5.221], [9.836, 2.84, 7.513], [6.588, 8.017, 8.47], [9.419, 7.184, 12.296], [6.633, 6.939, 7.266], [2.794, 8.215, 9.29], [5.746, 5.693, 6.778], [5.502, 3.94, 12.133], [9.728, 3.36, 5.959], [9.285, 9.837, 10.336], [4.449, 3.202, 15.941], [7.892, 8.933, 8.316], [4.594, 1.248, 13.612], [4.562, 0.267, 6.388], [6.863, 2.815, 7.454], [6.445, 6.707, 11.41], [1.29, 2.977, 11.833], [3.886, 3.881, 11.861], [6.508, 7.378, 9.939], [1.737, 2.535, 6.054], [1.404, 1.349, 7.131], [3.181, 6.99, 6.634], [0.829, 6.24, 9.97], [0.522, 5.616, 8.463], [4.098, 9.515, 7.255], [9.363, 10.264, 11.892], [3.727, 9.426, 12.887], [2.936, 9.624, 8.406], [5.341, 8.984, 8.144], [10.031, 4.957, 6.084], [0.203, 0.701, 12.081], [1.696, 6.51, 6.232], [1.28, 1.485, 11.145], [3.586, 8.119, 10.678], [2.854, 6.95, 13.142], [3.284, 7.019, 8.268], [5.412, 4.876, 8.139], [4.066, 0.417, 12.345], [0.711, 1.595, 9.618], [5.396, 2.597, 9.676], [1.871, 3.975, 6.823], [1.93, 4.511, 13.6], [6.883, 3.196, 5.859], [2.312, 4.283, 12.027], [0.597, 8.2, 17.748], [3.531, 8.483, 6.132], [8.507, 9.172, 14.958], [0.426, 2.668, 5.099], [3.8, 7.919, 12.3], [5.512, 3.273, 8.254], [0.095, 1.511, 8.086], [10.094, 6.431, 11.03], [6.107, 5.136, 11.224], [1.891, 5.309, 10.812], [9.983, 6.744, 13.821], [6.562, 4.777, 5.729], [5.226, 0.348, 11.171], [8.094, 0.548, 12.411], [8.424, 10.258, 9.06], [9.449, 0.382, 7.988], [4.343, 6.039, 6.054], [8.344, 2.953, 5.251], [6.179, 1.478, 10.562], [6.448, 2.581, 11.781], [5.342, 7.367, 12.38], [0.892, 5.282, 6.924], [4.426, 1.811, 6.012], [4.299, 2.592, 7.435], [5.72, 2.302, 5.164], [7.361, 1.795, 24.471], [0.434, 2.809, 20.721], [2.108, 0.651, 24.891], [0.44, 8.015, 20.846], [3.86, 1.802, 24.471], [4.188, 6.755, 15.793], [9.125, 0.145, 19.499], [2.105, 5.905, 24.899], [0.358, 3.055, 22.892], [9.108, 8.345, 24.84], [4.219, 6.905, 18.858], [2.055, 9.431, 21.229], [3.832, 2.921, 20.834], [5.613, 0.651, 24.894], [5.861, 4.78, 17.566], [2.363, 4.691, 16.926], [5.741, 1.83, 17.753], [7.397, 2.648, 20.821], [9.024, 4.192, 21.227], [0.356, 5.58, 23.084], [3.856, 7.055, 24.469], [1.977, 0.36, 18.975], [9.109, 9.712, 23.362], [5.583, 5.53, 19.509], [7.352, 7.964, 20.804], [5.645, 4.211, 21.122], [9.154, 5.432, 19.628], [7.374, 6.422, 19.317], [9.106, 5.903, 24.901], [0.358, 1.798, 24.472], [5.61, 9.716, 23.366], [7.465, 1.211, 19.417], [5.608, 5.907, 24.898], [7.431, 9.23, 19.304], [2.312, 1.65, 20.536], [2.111, 4.118, 21.269], [7.361, 0.33, 23.073], [5.608, 3.093, 24.846], [9.109, 3.09, 24.854], [2.107, 9.719, 23.362], [2.105, 8.346, 24.834], [0.357, 8.306, 22.882], [7.359, 7.052, 24.471], [0.357, 0.333, 23.076], [9.108, 4.462, 23.379], [7.368, 3.053, 22.893], [5.604, 8.347, 24.84], [6.832, 0.74, 15.338], [3.859, 8.307, 22.882], [1.153, 9.842, 17.129], [4.065, 8.226, 17.167], [3.644, 9.562, 19.115], [0.107, 6.846, 18.897], [5.835, 0.036, 19.177], [3.436, 9.676, 15.82], [7.363, 8.302, 22.884], [3.857, 5.579, 23.086], [7.654, 3.342, 16.063], [3.862, 0.333, 23.078], [5.608, 4.467, 23.376], [2.11, 3.092, 24.846], [5.526, 6.952, 21.013], [3.806, 4.017, 19.048], [7.659, 3.778, 19.071], [0.356, 7.054, 24.468], [9.192, 6.86, 21.054], [3.813, 8.206, 20.723], [9.107, 0.646, 24.892], [9.194, 9.41, 21.204], [7.36, 5.579, 23.085], [2.105, 4.466, 23.375], [3.86, 3.055, 22.889], [0.409, 2.798, 14.225], [1.765, 1.262, 14.936], [10.089, 7.652, 16.584], [10.443, 4.484, 15.619], [3.406, 3.348, 17.325], [8.447, 0.227, 15.827], [0.388, 9.198, 19.143], [6.77, 3.232, 17.578], [9.185, 1.677, 21.068], [0.255, 1.371, 19.179], [7.444, 2.082, 13.735], [5.656, 5.212, 15.437], [8.89, 3.698, 13.648], [5.574, 9.477, 21.09], [5.885, 4.052, 13.681], [4.788, 0.95, 15.785], [2.752, 0.903, 11.442], [1.773, 10.149, 15.48], [1.062, 8.768, 14.621], [9.376, 1.36, 14.861], [9.691, 8.78, 12.513], [5.498, 9.614, 17.371], [7.659, 5.928, 15.333], [9.899, 8.179, 14.905], [5.382, 1.674, 20.585], [8.773, 4.64, 15.154], [2.908, 1.675, 17.73], [8.914, 0.089, 17.463], [2.171, 6.936, 20.659], [2.012, 5.608, 18.909], [2.066, 7.495, 17.462], [0.303, 4.235, 19.294], [2.091, 6.14, 14.966]]}, "structure_after_r2SCAN": {"cell_angstrom": [10.5, 10.5, 30.0], "elements": "O O O O O Si Si O Si Si Si Si O O O O O O Si O O O Si O Si Si O Si Si O O O O O O Si O O O O Si O O O O Si Si Si O O O Si Si Si O O O O O O O Si O O O Si O O Si Si O O Hf Hf O Hf Hf O Hf O O O O O Hf O O O O Hf O O Hf Hf Hf Hf Hf O Hf O O Hf Hf O O O O O O O O Hf O O Hf O Hf O O O O O Hf O O Hf O O O O O Hf O O O O Hf O Hf O O O Hf O Lu O O O Ge Ge O Ge O O Lu Lu O O O Lu O Ge O O O O O Ge O Ge O O O Lu O O Lu", "tags": "111000101010110100111100010011000101110011101011010100111101110001110000212121122211121111122121111122212111222222222221211111122122211121121222111111111111111111111111111111111", "positions_angstrom": [[7.325, 0.832, 9.541], [1.3, 7.788, 9.692], [7.851, 6.849, 12.124], [3.056, 2.138, 5.221], [9.836, 2.84, 7.513], [6.588, 8.017, 8.47], [9.411, 7.164, 12.213], [6.633, 6.939, 7.266], [2.807, 8.219, 9.279], [5.746, 5.693, 6.778], [5.531, 3.937, 12.0], [9.728, 3.36, 5.959], [9.298, 9.807, 10.303], [4.512, 3.351, 15.697], [7.892, 8.933, 8.316], [4.57, 1.329, 13.451], [4.562, 0.267, 6.388], [6.863, 2.815, 7.454], [6.441, 6.68, 11.366], [1.349, 2.952, 11.802], [3.918, 3.88, 11.773], [6.504, 7.414, 9.941], [1.737, 2.535, 6.054], [1.404, 1.349, 7.131], [3.181, 6.99, 6.634], [0.85, 6.241, 9.943], [0.522, 5.616, 8.463], [4.098, 9.515, 7.255], [9.385, 10.279, 11.84], [3.793, 9.437, 12.823], [2.936, 9.624, 8.406], [5.341, 8.984, 8.144], [10.031, 4.957, 6.084], [0.268, 0.638, 12.032], [1.696, 6.51, 6.232], [1.31, 1.464, 11.106], [3.651, 8.132, 10.63], [2.816, 6.998, 13.039], [3.284, 7.019, 8.268], [5.412, 4.876, 8.139], [4.088, 0.417, 12.234], [0.697, 1.617, 9.608], [5.371, 2.566, 9.656], [1.871, 3.975, 6.823], [1.978, 4.556, 13.517], [6.883, 3.196, 5.859], [2.352, 4.28, 11.961], [0.631, 8.339, 17.496], [3.531, 8.483, 6.132], [8.494, 9.274, 14.779], [0.426, 2.668, 5.099], [3.824, 7.927, 12.245], [5.512, 3.273, 8.254], [0.095, 1.511, 8.086], [10.089, 6.414, 10.964], [6.12, 5.123, 11.073], [1.911, 5.297, 10.759], [10.004, 6.764, 13.727], [6.562, 4.777, 5.729], [5.273, 0.308, 11.097], [8.147, 0.623, 12.328], [8.433, 10.25, 9.042], [9.449, 0.382, 7.988], [4.343, 6.039, 6.054], [8.344, 2.953, 5.251], [6.206, 1.46, 10.508], [6.494, 2.587, 11.688], [5.336, 7.286, 12.374], [0.892, 5.282, 6.924], [4.426, 1.811, 6.012], [4.299, 2.592, 7.435], [5.72, 2.302, 5.164], [7.403, 1.939, 24.183], [0.482, 2.941, 20.434], [2.15, 0.795, 24.602], [0.474, 8.14, 20.574], [3.902, 1.946, 24.183], [4.215, 6.878, 15.588], [9.169, 0.285, 19.247], [2.147, 6.049, 24.61], [0.4, 3.199, 22.604], [9.15, 8.489, 24.552], [4.234, 7.046, 18.618], [2.091, 9.586, 20.941], [3.884, 3.05, 20.557], [5.655, 0.795, 24.606], [5.924, 4.931, 17.322], [2.408, 4.806, 16.701], [5.783, 1.993, 17.532], [7.445, 2.787, 20.541], [9.065, 4.335, 20.95], [0.398, 5.724, 22.796], [3.898, 7.199, 24.18], [2.018, 0.48, 18.712], [9.151, 9.856, 23.074], [5.607, 5.68, 19.25], [7.399, 8.083, 20.528], [5.69, 4.357, 20.848], [9.196, 5.562, 19.349], [7.41, 6.537, 19.07], [9.148, 6.047, 24.613], [0.4, 1.942, 24.183], [5.652, 9.86, 23.078], [7.504, 1.328, 19.177], [5.65, 6.051, 24.61], [7.457, 9.35, 19.044], [2.367, 1.8, 20.242], [2.16, 4.269, 20.974], [7.403, 0.474, 22.785], [5.65, 3.237, 24.558], [9.151, 3.234, 24.566], [2.149, 9.863, 23.074], [2.147, 8.49, 24.546], [0.399, 8.45, 22.593], [7.401, 7.196, 24.182], [0.399, 0.477, 22.788], [9.15, 4.606, 23.091], [7.41, 3.197, 22.604], [5.646, 8.491, 24.552], [6.872, 0.899, 15.159], [3.901, 8.451, 22.594], [1.175, 9.97, 16.877], [4.103, 8.353, 16.917], [3.684, 9.695, 18.84], [0.155, 6.98, 18.652], [5.877, 0.169, 18.916], [3.454, 9.788, 15.602], [7.405, 8.446, 22.596], [3.899, 5.723, 22.797], [7.731, 3.488, 15.82], [3.904, 0.477, 22.79], [5.65, 4.611, 23.088], [2.152, 3.236, 24.558], [5.564, 7.095, 20.752], [3.867, 4.149, 18.782], [7.756, 3.886, 18.787], [0.398, 7.198, 24.18], [9.235, 6.984, 20.79], [3.85, 8.348, 20.448], [9.149, 0.79, 24.604], [9.234, 9.537, 20.933], [7.402, 5.723, 22.796], [2.147, 4.61, 23.087], [3.902, 3.199, 22.601], [0.474, 2.917, 14.138], [1.837, 1.352, 14.688], [10.095, 7.785, 16.373], [10.494, 4.654, 15.518], [3.472, 3.473, 17.078], [8.472, 0.332, 15.624], [0.436, 9.329, 18.887], [6.827, 3.377, 17.314], [9.235, 1.823, 20.8], [0.305, 1.5, 18.916], [7.562, 2.259, 13.611], [5.698, 5.372, 15.201], [9.014, 3.866, 13.469], [5.601, 9.621, 20.821], [5.984, 4.115, 13.522], [4.808, 1.072, 15.584], [2.786, 0.865, 11.314], [1.798, 10.242, 15.226], [1.062, 8.868, 14.396], [9.445, 1.474, 14.718], [9.651, 8.77, 12.467], [5.537, 9.749, 17.115], [7.702, 6.084, 15.149], [9.897, 8.293, 14.692], [5.428, 1.814, 20.332], [8.852, 4.826, 14.962], [2.982, 1.789, 17.456], [8.958, 0.179, 17.246], [2.212, 7.082, 20.414], [2.05, 5.736, 18.679], [2.092, 7.617, 17.2], [0.346, 4.364, 19.022], [2.041, 6.223, 14.866]]}, "run_times": ["melt and quench of 2 cells with the learned potential PET-MAD, 64 runs (177 atoms): 4,263 to 6,006 s each on 4 vCPUs (AMD EPYC).", "r²SCAN relaxation, 127 runs (177 atoms): 154 to 1,325 s each on 16 vCPUs (AMD EPYC, Intel Xeon).", "HSE06 single point, 4 runs (177 atoms): 616 to 988 s each on 16 vCPUs (AMD EPYC, Intel Xeon).", "r²SCAN relaxation (177 atoms): 655 s on 16 vCPUs (Intel Xeon)."]}